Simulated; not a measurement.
{"formula": "Ni5GeSe2", "space_group": "I4/mmm", "property": "band gap", "method": {"name": "HSE06, without phonons or spin–orbit coupling", "program": "dft", "known_error": "In our tests HSE06 left no gap in two magnets that are measured to have one of about 1 eV or more."}, "notes": ["The calculation keeps the crystal's symmetry, so it could miss a gap that needs orbitals or charges to order, or atoms to pair."], "caution": "The crystal's structure or ground state is in some doubt; see the notes after the results.", "values": {"band_gap_eV": 0.0, "sizes_of_the_largest_moments_within_atomic_spheres_μB": {"Ni": 0.57}}, "structure": {"cell": {"a": 3.576, "c": 17.91}, "sites": [["Ni", "2a", 0, 0, 0], ["Ni", "8g", 0, 0.5, 0.0963], ["Ge", "2b", 0, 0, 0.5], ["Se", "4e", 0, 0, 0.1785]], "relaxed_in": "r²SCAN+rVV10", "starting_structure": "a calculated one from the Open Quantum Materials Database"}, "ground_state": {"method": "r²SCAN+rVV10", "program": "dft", "energy_above_hull_meV_per_atom": 0, "band_gap_eV": 0.0, "magnetic_order": "antiferromagnetic"}, "notes_on_the_results": {"notes": ["The remaining notes are on the crystal's structure and ground state.", "DFT often gives a metal weak moments that the real one lacks, so this one's may not be real."]}, "run_times": {"this_property": ["HSE06 single point with band energies, 2 runs (8 atoms, 144 k-points, bands at 7 k-points, spin-polarised): 1.7 to 2.0 min each on 16 vCPUs (AMD EPYC).", "PBEsol+U single point, 2 runs (8 atoms, 25 k-points, spin-polarised): 6 to 7 s each on 4 vCPUs (AMD EPYC).", "PBEsol+U search for the lowest filling of the orbitals (8 atoms, 25 k-points, spin-polarised, light settings): 43 s on 4 vCPUs (AMD EPYC).", "Together these used 62 vCPU-minutes."]}}